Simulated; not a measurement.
{"formula": "TmPd2Si", "space_group": "Pnma", "property": "plasma frequency and Fermi velocity", "method": {"name": "r²SCAN", "program": "Our DFT code and BoltzTraP2 26.3.1", "known_error": "In our tests on 28 metals, its plasma frequencies missed the measured ones by 13% in the median and were mostly too high, most of all in the magnets Fe and FeSn, at 1.7 and 2.6 times the measured."}, "notes": ["BoltzTraP2 interpolated the bands from 882 irreducible k-points. The sums over the Fermi surface are at 300 K, without spin–orbit coupling. The plasma frequency is Drude's, unscreened. All electrons are taken to have one mean free path λ, which isn't calculated. Correlations that make electrons heavier are left out.", "The remaining notes are on the crystal's structure and ground state.", "Tm is calculated as trivalent, with its 4f electrons held in the core, so their moment and levels are left out. Its PAW file is pslibrary's, regenerated with an added f projector that was set by agreement with VASP."], "values": {"plasma_frequency_eV": 2.54, "rms_fermi_velocity_1e5_m_per_s": 3.72, "resistivity_times_mean_free_path_1e-16_ohm_m2": 30.5, "lowest_plasma_frequency_eV": 2.07, "highest_plasma_frequency_eV": 3.13, "resistivity_times_mean_free_path_along_best_axis_1e-16_ohm_m2": 20.6, "resistivity_times_mean_free_path_along_worst_axis_1e-16_ohm_m2": 46.4}, "structure": {"cell": {"a": 7.203, "b": 6.929, "c": 5.457}, "sites": [["Tm", "4c", 0.0272, 0.25, 0.1425], ["Pd", "8d", 0.1791, 0.0514, 0.5929], ["Si", "4c", 0.3781, 0.25, 0.8588]], "relaxed_in": "r²SCAN", "starting_structure": "a calculated one from the Materials Project"}, "ground_state": {"method": "r²SCAN", "program": "our DFT code", "energy_above_hull_meV_per_atom": 0, "magnetic_order_without_4f_moments": "none"}, "notes_on_the_results": {"notes": ["The plasma frequency is 3.13 eV along b, 2.30 along a and 2.07 along c, with a root mean square of 2.54. On their own k-mesh, these sums have 0.30 states per eV and atom at the Fermi level.", "The resistivity times λ is 20.6 × 10⁻¹⁶ Ω m² along b, 35.4 along a and 46.4 along c, with a harmonic mean of 30.5."]}, "run_times": {"this_property": ["Our DFT code, r²SCAN single point with band energies, 8 runs (16 atoms, 160 k-points): from 17 s (bands at 60 k-points) to 41 s (bands at 441 k-points) on 16 vCPUs (AMD EPYC), summing to 3.9 min.", "BoltzTraP2, band interpolation and Boltzmann transport, 4 runs (16 atoms): from 3 s (5 bands, 60 irreducible k-points) to 6 s (7 bands, 882 irreducible k-points) on 4 vCPUs (AMD EPYC), summing to 15 s.", "Together these used 63 vCPU-minutes."]}}